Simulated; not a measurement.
{"formula": "Cu3In2(PO4)4", "space_group": "P2_1/c", "property": "dielectric response", "method": {"name": "r²SCAN finite displacements for the vibrations and the Born charges, by forces and Berry phases, and HSE06 perturbation theory for the electronic permittivity, at 0 K, in its magnetic order", "program": "dft", "known_error": "In our tests of this method on magnetic insulators in which HSE06 gave a value, most of them with a U, the electronic permittivity was typically 5% from the measured one (12 crystals, whose mean errors reached 10%), and the static one typically 7% (15, many measured at room temperature, whose mean errors reached 21%)."}, "notes": ["Perturbation theory here doesn't take r²SCAN with spin, so the electronic permittivity is HSE06's, on the same structure.", "The indices and the reflectance, at normal incidence, hold well below the gap and above the vibrations, and the polarisability is by Clausius and Mossotti's relation. A single permittivity is a mean over directions, and the single index and the reflectance follow from the mean electronic permittivity. The principal indices are listed lowest first, and the birefringence is their spread.", "Tensors have x along a and y in the plane of a and b, and a Born tensor is that of the atom at its site's listed position, with a row for each direction of the field. An element's sites are numbered in the structure's order.", "The listed frequencies are harmonic, at Γ and transverse, with each degenerate set given once. Stability away from Γ wasn't calculated.", "The remaining notes are on the crystal's structure and ground state.", "r²SCAN can choose the wrong magnetic order, or give one to a crystal that really has none."], "caution": "Some of these results are doubtful; see the notes after them.", "structure": {"cell": {"a": 8.94, "b": 8.829, "c": 7.882, "beta": 107.78}, "sites": [["Cu", "2a", 0, 0, 0], ["Cu", "4e", 0.4053, 0.1277, 0.388], ["In", "4e", 0.2444, 0.5005, 0.2464], ["P", "4e", 0.0866, 0.1883, 0.356], ["P", "4e", 0.4011, 0.6623, 0.6589], ["O", "4e", 0.061, 0.6396, 0.1035], ["O", "4e", 0.0872, 0.1354, 0.8428], ["O", "4e", 0.1109, 0.1262, 0.1867], ["O", "4e", 0.2375, 0.1335, 0.5071], ["O", "4e", 0.268, 0.6105, 0.5003], ["O", "4e", 0.4045, 0.6622, 0.19], ["O", "4e", 0.4053, 0.5843, 0.833], ["O", "4e", 0.4366, 0.1474, 0.8805]], "relaxed_in": "r²SCAN", "starting_structure": "a measured one from the Crystallography Open Database"}, "values": {"static_permittivity": 7.2, "electronic_permittivity": 3.04, "ionic_permittivity": 4.16, "refractive_index": 1.74, "principal_refractive_indices": [1.707, 1.763, 1.764], "birefringence": 0.057, "reflectance_below_the_gap": 0.074, "electronic_polarisability_Å3_per_formula_unit": 28.7, "static_permittivity_tensor": [[7.03, 0, -0.03], [0, 7.09, 0], [-0.03, 0, 7.49]], "electronic_permittivity_tensor": [[3.08, 0, -0.07], [0, 3.11, 0], [-0.07, 0, 2.94]], "born_charges_e": [{"site": "Cu1", "mean": 2.19, "tensor": [[2.02, 0.51, -0.19], [0.53, 2.18, 0.24], [-0.13, 0.1, 2.35]]}, {"site": "Cu2", "mean": 2.0, "tensor": [[2.2, 0.09, -0.36], [0.2, 2.16, 0.06], [-0.1, 0.03, 1.66]]}, {"site": "In", "mean": 3.61, "tensor": [[3.67, -0.01, 0.13], [0, 3.55, -0.13], [-0.3, 0.33, 3.63]]}, {"site": "P1", "mean": 3.76, "tensor": [[3.84, -0.1, 0.39], [-0.03, 4.0, -0.02], [0.06, 0.5, 3.42]]}, {"site": "P2", "mean": 3.54, "tensor": [[3.24, 0.39, 0.01], [0.96, 3.68, -0.47], [0.38, -0.06, 3.69]]}, {"site": "O1", "mean": -1.75, "tensor": [[-2.64, 0.67, -0.13], [0.69, -1.46, 0.09], [-0.06, 0.13, -1.14]]}, {"site": "O2", "mean": -1.83, "tensor": [[-1.48, 0.06, 0.26], [0, -2.81, -0.05], [0.37, 0.29, -1.2]]}, {"site": "O3", "mean": -1.7, "tensor": [[-1.27, -0.03, 0], [0.14, -1.46, -0.76], [0.25, -0.74, -2.37]]}, {"site": "O4", "mean": -1.86, "tensor": [[-2.21, 0.23, -0.22], [0.2, -1.16, 0.47], [-0.14, 0.53, -2.21]]}, {"site": "O5", "mean": -1.76, "tensor": [[-1.57, -0.33, -0.5], [-0.42, -1.33, -0.57], [-0.52, -0.57, -2.37]]}, {"site": "O6", "mean": -1.73, "tensor": [[-1.66, -0.26, 0.25], [0.03, -2.52, 0.12], [0.18, 0.14, -1.03]]}, {"site": "O7", "mean": -1.67, "tensor": [[-0.98, -0.33, 0.22], [-0.42, -1.86, 0.94], [0.02, 0.51, -2.18]]}, {"site": "O8", "mean": -1.7, "tensor": [[-2.15, -0.03, 0.04], [-0.05, -1.87, -0.21], [-0.08, -0.16, -1.09]]}], "infrared_active_frequencies_cm-1": [72, 91, 95, 100, 106, 112, 120, 134, 138, 141, 148, 156, 162, 168, 169, 180, 188, 193, 199, 209, 210, 216, 219, 226, 232, 244, 253, 255, 256, 274, 284, 295, 313, 326, 336, 347, 389, 394, 406, 421, 422, 467, 473, 475, 483, 499, 513, 524, 532, 536, 537, 544, 549, 564, 577, 636, 636, 660, 675, 892, 895, 914, 926, 948, 954, 955, 958, 1039, 1045, 1068, 1070, 1114, 1130, 1157, 1160], "permittivity_that_each_adds": [0.01, 0.02, 0.0, 0.12, 0.12, 0.04, 0.0, 0.1, 0.02, 0.29, 0.15, 0.12, 0.18, 0.02, 0.09, 0.03, 0.0, 0.12, 0.01, 0.1, 0.33, 0.02, 0.1, 0.01, 0.19, 0.12, 0.01, 0.04, 0.03, 0.01, 0.02, 0.11, 0.03, 0.25, 0.08, 0.0, 0.0, 0.0, 0.1, 0.06, 0.03, 0.01, 0.01, 0.02, 0.01, 0.0, 0.01, 0.05, 0.02, 0.04, 0.01, 0.0, 0.03, 0.03, 0.03, 0.11, 0.02, 0.04, 0.0, 0.01, 0.1, 0.01, 0.03, 0.09, 0.01, 0.06, 0.0, 0.04, 0.03, 0.04, 0.11, 0.06, 0.0, 0.0, 0.05], "other_optical_frequencies_cm-1": [87, 92, 97, 100, 107, 117, 119, 128, 140, 143, 147, 156, 157, 164, 178, 185, 191, 196, 209, 222, 227, 235, 245, 251, 252, 254, 273, 275, 276, 301, 309, 323, 353, 368, 380, 406, 412, 422, 433, 455, 472, 486, 488, 507, 524, 528, 537, 538, 547, 550, 575, 581, 626, 639, 657, 660, 892, 895, 917, 921, 946, 952, 959, 977, 1037, 1053, 1073, 1103, 1135, 1152, 1154, 1166], "highest_polar_longitudinal_frequency_cm-1": 1206}, "ground_state": {"method": "r²SCAN", "program": "dft", "energy_above_hull_meV_per_atom": 2, "magnetic_order": "antiferromagnetic"}, "notes_on_the_results": {"notes": ["Of the 4.16 that the ions add to the mean permittivity, 0.33 comes from the vibration at 210 cm⁻¹ (kinetic energy 63% O, 15% In, 11% P and 11% Cu). The lowest vibration that adds 0.1 or more is at 100 cm⁻¹ (86% Cu), and adds 0.12. The polar vibrations' mean frequency, weighted by what each adds and taken over inverse squares, is 201 cm⁻¹.", "The lowest optical vibration's kinetic energy is 47% Cu, 26% O and 18% In, and the highest one's 60% O and 40% P.", "Where the gap without exact exchange is narrow or closed, as it is here, HSE06's electronic permittivity can be far off.", "The structure's symmetry forbids piezoelectricity.", "For comparison, the crystal was relaxed again and calculated wholly in PBEsol, with a U of 7 eV on Cu. Its volume there is the same. Its gap on the k-mesh is then 1.69 eV. That gives a mean electronic permittivity of 3.62 and a static one of 8.18, with the lowest vibration at 68 cm⁻¹. That relaxation, and any run in PBEsol with phonons or Berry phases, count in this record's times, but not in its values.", "The remaining notes are on the crystal's structure and ground state.", "Without a U, the gap in r²SCAN of a compound with moments on an open d shell can be several times too narrow."]}, "run_times": {"this_property": ["r²SCAN finite-difference Γ-point phonons with their ground state (50 atoms, 40 k-points, spin-polarised): 1.8 h on 16 vCPUs (Intel Xeon).", "r²SCAN single point with Berry-phase polarisation, 76 runs (50 atoms, 5×5×5 k-mesh, spin-polarised): 99 s to 8.4 min each on 16 vCPUs, summing to 5.1 h.", "HSE06 single point (50 atoms, 16 k-points, spin-polarised): 3.8 min on 16 vCPUs (Intel Xeon).", "HSE06 DFPT permittivity and Born charges with their ground state (50 atoms, 16 k-points, further k-points of its own for the field's response, spin-polarised): 48 min on 32 vCPUs (Intel Xeon).", "PBEsol+U single point, 3 runs (50 atoms, spin-polarised): from 16 s (16 k-points) to 79 s (72 k-points) on 16 vCPUs (Intel Xeon), summing to 2.0 min.", "PBEsol+U search for the lowest filling of the orbitals (50 atoms, 6 k-points, spin-polarised, light settings): 1.8 min on 4 vCPUs (Intel Xeon).", "PBEsol+U relaxation (50 atoms, 16 k-points, spin-polarised, 6 steps): 46 s on 16 vCPUs (Intel Xeon).", "PBEsol+U single point with band energies, 2 runs (50 atoms, 72 k-points, spin-polarised): 1.9 min (bands at 96 k-points) and 2.4 min (bands at 68 k-points) on 16 vCPUs (Intel Xeon).", "PBEsol+U DFPT Γ-point phonons, permittivity and Born charges with their ground state (50 atoms, 24 k-points, further k-points of its own for the field's response, spin-polarised): 53 min on 16 vCPUs (Intel Xeon).", "Together these used 153 vCPU-hours."]}}